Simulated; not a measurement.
{"material": "amorphous Ni₆₃Si₂₈Cu₉", "nominal_atomic_percent": {"Cu": 9.0, "Ni": 63.0, "Si": 28.0}, "how_its_cells_were_made": "The learned potential PET-MAD-S 1.6 cooled 6 melts of about 100 atoms (starting temperature 1700 to 1900 K) at 18 to 62 K/ps, with its pressure corrected to DFT's, to 45% of their starting temperature, and then to 300 K in a few ps. VASP, in r²SCAN at one k-point, without spin, then relaxed each glass's atoms and volume at 0 K. So fast a quench leaves more disorder than a real glass has, and the composition may really crystallise or unmix.", "cell": "Number 6 of 6. One cell's values scatter about the glass's.", "atoms_in_the_cell": {"Cu": 10, "Ni": 64, "Si": 28}, "structure": {"method": "A learned potential's quench, relaxed in r²SCAN by VASP.", "cubic_cell_side_angstrom": 10.374, "positions_angstrom": {"Cu": [[8.13, 1.09, 0.11], [8.0, 5.28, 1.62], [3.16, 4.68, 1.84], [7.4, 9.82, 6.82], [8.79, 9.67, 9.03], [1.35, 9.73, 5.71], [6.05, 2.37, 9.61], [2.59, 2.16, 8.52], [6.8, 9.83, 2.86], [5.94, 0.92, 1.19]], "Ni": [[5.34, 1.93, 7.27], [4.29, 0.7, 9.39], [5.93, 4.55, 0.15], [0.74, 7.57, 4.78], [5.77, 6.34, 4.49], [4.26, 0.49, 3.1], [2.41, 9.89, 0.05], [0.23, 8.43, 7.42], [3.33, 3.42, 6.5], [5.82, 7.8, 6.37], [7.59, 5.72, 9.34], [4.69, 9.1, 1.6], [2.4, 7.74, 9.13], [2.08, 6.96, 6.72], [4.89, 2.92, 2.28], [6.88, 9.2, 0.46], [1.8, 6.45, 2.87], [9.83, 5.1, 10.13], [5.66, 0.1, 5.17], [4.52, 2.29, 4.69], [6.79, 4.0, 3.73], [4.63, 8.6, 9.64], [1.63, 6.06, 0.34], [5.0, 9.81, 7.43], [4.08, 6.15, 0.18], [1.66, 1.99, 0.5], [2.1, 5.01, 5.1], [2.25, 1.08, 4.32], [1.33, 1.72, 6.58], [6.96, 3.9, 7.68], [9.24, 5.08, 7.74], [2.66, 8.82, 3.38], [0.3, 3.41, 4.87], [0.84, 4.2, 1.89], [3.74, 3.39, 10.31], [6.85, 8.1, 8.59], [4.21, 4.63, 4.05], [2.96, 5.26, 8.52], [4.26, 5.72, 6.35], [9.23, 7.77, 3.15], [9.66, 0.44, 6.96], [8.34, 4.53, 5.54], [8.19, 0.34, 4.71], [5.35, 6.1, 8.5], [0.81, 8.45, 1.72], [2.59, 9.84, 7.83], [6.65, 7.39, 2.4], [7.89, 1.66, 8.1], [0.54, 1.97, 2.79], [4.21, 6.89, 2.6], [7.24, 2.28, 5.74], [9.65, 2.79, 0.83], [10.3, 2.3, 8.87], [8.53, 7.42, 0.53], [7.27, 2.98, 1.53], [7.35, 8.36, 4.69], [0.04, 0.27, 0.66], [9.98, 5.43, 3.74], [3.61, 8.93, 5.64], [0.24, 8.26, 9.86], [8.87, 6.99, 6.07], [1.09, 4.05, 7.37], [0.02, 9.92, 3.43], [8.58, 1.18, 2.51]], "Si": [[0.82, 6.18, 8.52], [6.44, 0.05, 8.99], [9.46, 9.03, 5.43], [3.72, 1.37, 1.04], [5.66, 3.98, 5.76], [4.71, 3.88, 8.32], [2.41, 3.25, 3.62], [6.49, 1.69, 3.56], [8.16, 3.52, 9.69], [9.06, 3.45, 3.05], [6.16, 7.03, 0.2], [7.04, 6.05, 6.98], [5.09, 8.6, 3.92], [7.89, 6.19, 3.99], [4.0, 7.73, 7.63], [5.57, 5.17, 2.22], [10.22, 6.33, 1.65], [10.24, 1.24, 4.86], [3.22, 6.88, 4.65], [8.96, 7.3, 8.55], [3.54, 0.92, 6.29], [8.84, 9.4, 1.62], [1.9, 0.22, 2.19], [2.87, 7.87, 1.05], [9.41, 2.84, 6.78], [0.72, 0.11, 8.83], [0.19, 5.58, 5.96], [1.45, 3.93, 9.83]]}}, "density": {"method": "The volume that VASP's r²SCAN gave after the learned potential's quench.", "known_error": "Against 31 measured amorphous metals it was 3% high on average, and its root-mean-square error in a change was 9%.", "g_per_cm3": 7.7}, "resistivity": {"method": "Calculated by the Kubo–Greenwood formula, in r²SCAN without spin, by our plane-wave PAW DFT code, at 500 eV on a shifted 3×3×3 mesh. The formula's delta function is broadened to a half-width of 0.1 eV at 1/e of its height. The conductivity is averaged over the axes. The structure is VASP's relaxed one, with no thermal motion, so the temperature enters only by the Fermi function. Spin–orbit coupling, localisation beyond the cell, and a real sample's impurities, voids and surfaces are left out.", "known_error": "It narrowly missed our bar on 93 measured amorphous metals with under 40% of Mn, Fe and Co. It was about 10% low on average, and the root-mean-square error of the logarithm was 26% (32% among films), against 53% for one constant. By a split made afterwards, the 71 that are based on transition metals give 21% against 28%, with 83% of clearly different pairs in the right order, where our bar is 85%. All ten that measure over 300 µΩ cm came out at 0.4 to 0.7 of that. Only one of the 93 held nitrogen, and none was a boride or phosphide of an early transition metal.", "at_300_k_microohm_cm": 114.0, "at_other_broadenings_microohm_cm": {"0.05 eV": 116.0, "0.2 eV": 114.0, "0.4 eV": 127.0}, "notes_on_the_results": {"cautions": ["Among the checked alloys that were calculated at 100 to 200 µΩ cm, one constant did as well as this method (22%), so a small difference from another such alloy may not be real."]}}, "density_of_states": {"method": "Our sums over the same levels, in r²SCAN without spin, by our plane-wave PAW DFT code, each broadened by exp(−x²/s²) with s = 0.15 eV, and counting both spins.", "known_error": "It wasn't checked against measurements. A measured Sommerfeld coefficient is larger than the bare one, by the electrons' coupling to vibrations and spins.", "at_the_fermi_level_per_ev_and_atom": 0.56}, "run_times": ["r²SCAN ground state and Kubo–Greenwood sums in our DFT code (102 atoms): 155 s on 16 vCPUs (AMD EPYC)."]}